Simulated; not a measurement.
{"formula": "Mg2ZnWN4", "space_group": "I-42m", "property": "spin–orbit splittings at the band edges", "method": {"name": "r²SCAN with spin–orbit coupling", "program": "dft", "known_error": "In our tests on 11 semiconductors with no atom heavier than tellurium, r²SCAN's split-off energies were typically 5% under the measured ones (in Carrier and Wei, arXiv:cond-mat/0403409), while its gaps are usually too narrow, and its spin splittings have had only one test against measurement (Sakano et al., arXiv:1205.3005)."}, "notes": ["The bands, and so the gap, were made self-consistent with spin–orbit coupling, with no atom moved.", "Coordinates of k are in the reciprocal axes of the conventional cell.", "The remaining notes are on the crystal's structure and ground state.", "The gap in r²SCAN is typically 20 to 30% too narrow, by our tests."], "structure": {"cell": {"a": 4.647, "c": 9.357}, "sites": [["Mg", "4d", 0, 0.5, 0.25], ["Zn", "2a", 0, 0, 0], ["W", "2b", 0, 0, 0.5], ["N", "8i", 0.2319, 0.2319, 0.3842]], "relaxed_in": "r²SCAN", "starting_structure": "a calculated one from the Alexandria database"}, "values": {"r²SCAN_gap_without_the_coupling_eV": 2.41, "r²SCAN_gap_with_the_coupling_eV": 2.4, "valence_top_at": "near k = (0.42, 0, 0)", "conduction_bottom_at": "near k = (0.01, 0, 0.99)", "valence_spin_splitting_meV": 39, "conduction_spin_splitting_meV": 8, "conduction_spin_splitting_coefficient_α_eV_Å": 0.29}, "ground_state": {"method": "r²SCAN", "program": "dft", "energy_above_hull_meV_per_atom": 32, "magnetic_order": "none"}, "notes_on_the_results": {"notes": ["Without the coupling, neither edge is a threefold level that lies clear of the other bands, so no split-off energy is given.", "Spins at the valence edge: the band's two branches lie 39 meV apart. The edge is a valley away from the k-points at which time reversal makes them meet, so it has no linear coefficient.", "Spins at the conduction edge: the band's two branches lie 8.3 meV apart. The edge lies 0.016 Å⁻¹ from the zone-boundary point k = (0, 0, 1), where time reversal makes them meet, and 2.0 meV lower than the band there. Near that point they part by 2αk, with a linear coefficient α of 0.29 eV Å across [0 0 1] and next to nothing along it. The spins turn the opposite way to k as k goes round the point, in Dresselhaus's pattern. Their component along any one axis makes up at most 50% of their squared length, with each direction of k weighted by its splitting squared. Rashba's pattern makes up 0% of the spins' squared length, with the same weights."]}, "run_times": {"this_property": ["r²SCAN+SOC single point with band energies (8 atoms, 5×5×5 k-mesh, with a search for the band edges over many further k-points): 13 s on 16 vCPUs (AMD EPYC)."]}}